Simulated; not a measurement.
{"formula": "Pd6ZnAs2", "space_group": "C2/m", "property": "electric field gradients and quadrupole couplings", "method": {"name": "r²SCAN", "program": "dft", "known_error": "In our tests on 74 crystals, 83 quadrupole couplings of various elements lay typically 10% from the measured ones, and within 25% four times in five, though small ones can be far off."}, "notes": ["The gradients are for atoms at rest. Vzz is the tensor's principal value of largest size. A coupling is the size of eQVzz/h, for the isotope's tabulated quadrupole moment Q (Stone, IAEA, INDC(NDS)-0833, 2021). A site's number counts its element's sites in the structure's order."], "caution": "Some of these results are doubtful; see the notes after them.", "values": {"sites": {"Pd1": {"Vzz_1e21_V_per_m2": null}, "Pd2": {"Vzz_1e21_V_per_m2": null}, "Pd3": {"Vzz_1e21_V_per_m2": null}, "Zn": {"Vzz_1e21_V_per_m2": 1.67, "asymmetry": 0.62, "isotope": "67Zn", "quadrupole_coupling_size_MHz": 4.92, "highest_NQR_line_MHz": 1.39}, "As": {"Vzz_1e21_V_per_m2": 2.5, "asymmetry": 0.36, "Vzz_axis": "along a", "isotope": "75As", "quadrupole_coupling_size_MHz": 18.8, "highest_NQR_line_MHz": 9.6}}}, "structure": {"cell": {"a": 13.161, "b": 4.311, "c": 5.162, "beta": 112.01}, "sites": [["Pd", "4i", 0.1139, 0, 0.5393], ["Pd", "4i", 0.2181, 0, 0.1415], ["Pd", "4i", 0.4449, 0, 0.1956], ["Zn", "2a", 0, 0, 0], ["As", "4i", 0.349, 0, 0.6699]], "relaxed_in": "r²SCAN", "starting_structure": "a calculated one from the Alexandria database"}, "ground_state": {"method": "r²SCAN", "program": "dft", "energy_above_hull_meV_per_atom": 116, "magnetic_order": "none"}, "notes_on_the_results": {"notes": ["In 10²¹ V/m², Vzz comes out as +2.91 (asymmetry 0.78) at Pd1, +1.67 (asymmetry 0.41) at Pd2 and +3.09 (asymmetry 0.24) at Pd3. That isn't given as a value, since it's what is left of large parts that cancel, on which our codes have disagreed.", "By Löwdin's projections, As's p orbital along the axis of Vzz holds 1.13 electrons, and the two across it 1.16 each on average. These counts move charge from anions to cations, so they compare only between sites with like neighbours, and to about 0.03 electron. In our tests an imbalance of under 0.2 electron followed the gradient poorly.", "At Zn, a coarser mesh of k-points may change the gradient by up to a quarter, or by 0.04 × 10²¹ V/m² where it is small."]}, "run_times": {"this_property": ["r²SCAN single point with electric field gradients, 2 runs (9 atoms): 20 s (1,625 k-points) and 88 s (3,087 k-points) on 16 vCPUs.", "r²SCAN single point (9 atoms, 768 k-points): 11 s on 16 vCPUs (AMD EPYC).", "Together these used 32 vCPU-minutes."]}}